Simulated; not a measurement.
{"material": "amorphous Hf₅₃La₄₇ oxide", "family": "amorphous high-κ oxides", "design": {"base": "Hf", "second": "La", "second_percent": 47, "third": null, "third_percent": 0, "fourth": null, "fourth_percent": 0, "nitrogen": 0}, "nominal_atomic_percent": {"Hf": 19.17, "La": 17.0, "O": 63.83}, "method": "One cell of this glass, which learned potentials quenched from the melt and DFT then relaxed. One cell's values scatter about the glass's. Springs kept the hot anions from pairing. So fast a quench leaves more disorder than a real glass has, and the composition may really crystallise or unmix. VASP then calculated the cells in r²SCAN+rVV10 at one k-point, without spin. A cell counts as relaxed if no force is over 0.15 eV/Å. A learned potential proposes how the ions follow a strain or a field, and directions in which it slides are pinned. That can leave one cell's modulus a fifth too high. The moduli are Voigt's averages, an upper bound. Neighbours are counted within 1.32 times the cation's usual distance to its three nearest anions, and their means are over the cations. The mean bond length averages each kind of bond's median. The formation energy is from the elements' crystals and molecules, whose runs had their own cutoff and k-meshes, with no correction. The electrons' responses are plain r²SCAN's. The spectrum is of independent electrons on a finer mesh, with the empty bands raised by HSE06's shift. Tauc's line is fitted where α is 30,000 to 200,000 per cm, and no gap is given where it ends well below the cells' lowest transitions. The index is at 633 nm, from ε∞ in a finite field, with that spectrum's dispersion.", "check_against_measurements": {"summary": "Against measurements on dense films and bulk glasses of oxides and oxynitrides, this method's mean error, and its root-mean-square error in a change, were: density 1% low and 5% (45 cases); Young's modulus 18% low and 21% (29 cases); index 1% high and 3% (34 cases); dielectric constant κ 3% low and 37% (76 cases); Tauc gap 13% low and 23% (31 cases, and 1 with no value). Over amorphous materials of all sorts, they were 1% high and 2% for 50 bond lengths, and 1% high and 13% for 53 coordination numbers. No formation energy or thermal conductivity was compared.", "properties": {"density": {"bar": "met", "least_change_taken_as_resolved": "12%"}, "Young's modulus": {"bar": "missed, with an error in a change of 21% (23% among films), against a bar of 11% and 64% for predicting no change", "least_change_taken_as_resolved": "26%"}, "refractive index": {"bar": "missed, with an error in a change of 4.1% among films, against a bar of 3.5% and 19% for predicting no change", "least_change_taken_as_resolved": "7%"}, "dielectric constant κ": {"bar": "missed, with an error in a change of 37% (45% among films), against a bar of 15% and 90% for predicting no change", "least_change_taken_as_resolved": "57%"}, "Tauc gap": {"bar": "missed, with an error in a change of 23%, against a bar of 9% and 39% for predicting no change", "least_change_taken_as_resolved": "26%"}, "mean bond length": {"bar": "missed, with an error in a change of 2.7% among films, against a bar of 2% and 22% for predicting no change", "least_change_taken_as_resolved": "4%"}, "mean coordination number": {"bar": "missed, with an error in a change of 13% (15% among films), against a bar of 10% and 69% for predicting no change", "least_change_taken_as_resolved": "17%"}}}, "known_limit": "In the comparison with measurements, five of nine films with much La or Zr had a calculated κ of 1.6 to 1.8 times the measured one, though two of LaLuO₃ had a third too little. So a rise in κ that comes from adding either may not be real.", "atoms_in_the_cell": {"Hf": 19, "La": 16, "O": 62}, "density_g_per_cm3": 7.803, "youngs_modulus_gpa": 106.462, "mean_coordination": 6.514, "mean_bond_length_angstrom": 2.301, "formation_energy_ev_per_atom": -3.759, "bulk_modulus_gpa": 93.877, "shear_modulus_gpa": 40.604, "failures": [], "structure_from_the_learned_potential": {"cubic_cell_side_angstrom": 11.284, "positions_angstrom": {"Hf": [[2.039, 6.2, 0.324], [5.038, 8.522, 9.901], [0.015, 0.295, 8.753], [2.282, 5.987, 3.581], [8.152, 5.586, 5.381], [6.767, 9.507, 1.149], [8.732, 0.472, 1.737], [7.677, 3.336, 2.043], [6.586, 5.309, 8.538], [0.481, 5.664, 6.153], [1.09, 0.037, 2.715], [5.236, 0.84, 2.47], [10.353, 9.279, 11.18], [9.989, 10.955, 6.071], [1.747, 9.782, 5.496], [5.185, 2.746, 8.269], [8.023, 6.605, 0.495], [10.11, 6.192, 9.453], [10.226, 3.029, 7.567]], "La": [[4.625, 10.571, 7.124], [2.994, 2.503, 5.14], [7.844, 1.101, 9.465], [3.076, 0.169, 10.609], [10.605, 3.278, 0.123], [7.926, 8.689, 7.997], [4.34, 6.791, 6.301], [3.598, 8.795, 2.112], [10.732, 8.188, 3.202], [2.117, 3.905, 8.651], [10.671, 2.865, 4.076], [5.47, 5.561, 3.11], [4.694, 3.929, 0.002], [7.118, 2.136, 5.504], [7.066, 8.747, 4.349], [1.463, 8.213, 8.482]], "O": [[8.701, 9.481, 5.845], [2.776, 0.074, 5.801], [6.943, 8.159, 10.882], [9.487, 7.891, 1.14], [0.291, 9.818, 1.477], [2.135, 9.741, 3.506], [10.121, 1.774, 9.496], [3.49, 9.634, 9.127], [9.772, 5.418, 0.095], [8.94, 10.646, 11.231], [0.437, 10.008, 7.106], [0.589, 10.036, 9.981], [5.039, 1.386, 4.37], [6.116, 4.1, 6.917], [1.079, 7.258, 4.869], [9.699, 8.205, 9.602], [11.229, 10.475, 4.416], [7.541, 1.534, 3.025], [4.416, 1.934, 10.058], [5.834, 8.908, 6.271], [3.462, 2.495, 7.351], [8.006, 6.065, 9.792], [5.546, 7.075, 8.534], [10.651, 1.064, 2.05], [9.794, 4.406, 5.955], [8.369, 2.519, 7.568], [6.358, 6.501, 4.969], [6.213, 9.935, 8.964], [3.48, 7.317, 10.872], [4.842, 9.636, 0.317], [3.178, 0.365, 1.804], [11.123, 1.301, 6.987], [8.466, 2.205, 0.49], [3.398, 5.452, 1.828], [2.144, 6.016, 7.288], [5.495, 2.812, 1.871], [0.856, 3.711, 6.681], [0.843, 4.745, 4.19], [10.793, 4.286, 9.065], [1.334, 7.049, 2.028], [9.082, 6.943, 4.358], [9.21, 1.212, 5.12], [1.53, 1.394, 9.481], [1.993, 4.291, 11.044], [6.896, 5.014, 1.116], [3.86, 7.353, 3.875], [9.306, 10.865, 8.117], [7.92, 6.236, 7.254], [6.094, 1.143, 7.501], [6.625, 3.516, 9.635], [7.405, 4.145, 4.012], [8.311, 9.972, 2.551], [6.627, 0.254, 0.965], [1.372, 1.74, 3.699], [2.962, 8.684, 6.618], [10.832, 6.733, 7.575], [9.608, 3.759, 2.291], [3.659, 4.838, 4.629], [5.517, 10.053, 2.863], [4.428, 4.639, 9.01], [0.647, 6.827, 10.265], [6.656, 7.599, 2.095]]}}, "structure_relaxed_by_dft": {"cubic_cell_side_angstrom": 11.202, "positions_angstrom": {"Hf": [[1.946, 6.215, 0.282], [5.037, 8.362, 9.817], [10.648, 0.445, 9.246], [2.343, 5.905, 3.494], [8.273, 5.538, 5.391], [6.75, 9.315, 1.199], [8.908, 0.404, 1.634], [7.717, 3.252, 2.084], [6.777, 5.053, 8.2], [0.607, 5.546, 6.081], [1.137, 0.097, 2.676], [5.109, 0.722, 2.379], [10.542, 8.949, 11.002], [10.151, 10.936, 6.169], [1.812, 9.491, 5.308], [4.881, 2.661, 8.322], [8.056, 6.471, 0.432], [9.733, 6.167, 8.981], [9.983, 2.944, 7.268]], "La": [[4.519, 10.562, 7.088], [2.901, 2.438, 5.263], [7.254, 0.948, 9.781], [2.856, 0.144, 10.466], [10.451, 3.371, 11.162], [7.843, 8.83, 7.802], [4.272, 6.547, 6.351], [3.606, 8.616, 2.029], [10.629, 8.242, 3.167], [1.747, 3.529, 8.69], [10.643, 2.9, 3.866], [5.537, 5.505, 3.206], [4.786, 3.956, 0.104], [7.029, 2.123, 5.441], [7.05, 8.682, 4.355], [1.474, 8.195, 8.358]], "O": [[8.717, 9.691, 5.632], [2.822, 11.134, 5.509], [6.891, 7.998, 10.829], [9.424, 7.841, 1.134], [0.201, 9.855, 1.424], [1.98, 9.496, 3.293], [9.362, 2.075, 9.156], [3.496, 9.554, 9.075], [9.81, 5.589, 10.992], [9.357, 10.789, 10.885], [0.42, 9.627, 6.755], [0.641, 10.046, 9.748], [5.063, 1.338, 4.256], [5.325, 4.133, 6.983], [1.215, 7.169, 4.853], [9.463, 8.114, 9.472], [0.002, 10.643, 4.326], [8.111, 1.557, 3.166], [4.656, 1.565, 10.164], [5.924, 9.023, 6.278], [3.211, 1.842, 7.616], [7.783, 5.798, 9.745], [5.554, 6.83, 8.435], [10.739, 1.224, 1.943], [10.003, 4.53, 5.706], [7.999, 3.746, 7.028], [6.415, 6.386, 5.199], [6.192, 9.927, 9.005], [3.538, 7.213, 10.761], [4.863, 9.536, 0.304], [3.167, 0.296, 1.745], [11.182, 1.164, 7.46], [8.377, 2.135, 0.529], [3.427, 5.424, 1.722], [2.214, 5.693, 7.282], [5.637, 2.655, 1.878], [0.817, 3.417, 6.487], [0.968, 4.655, 4.12], [10.615, 4.328, 8.677], [1.337, 7.004, 2.026], [9.009, 6.983, 4.308], [9.376, 1.655, 5.698], [0.916, 1.607, 10.149], [1.453, 4.407, 10.972], [6.9, 4.944, 1.156], [3.926, 7.261, 3.865], [9.182, 10.752, 8.044], [8.28, 6.316, 7.34], [6.126, 1.25, 7.485], [6.452, 3.474, 9.482], [7.442, 4.115, 4.057], [8.377, 9.847, 2.46], [6.755, 0.175, 0.99], [1.503, 1.814, 3.635], [3.047, 8.576, 6.572], [10.946, 6.782, 7.437], [9.57, 3.989, 2.129], [3.7, 4.714, 4.535], [5.512, 9.949, 2.85], [3.83, 4.132, 9.328], [0.653, 7.382, 10.455], [6.587, 7.505, 2.176]]}}, "run_times": ["melt and quench on the learned potential PET-MAD-S 1.6 (with VASP's single points, to correct its pressure), 6 runs (97 to 102 atoms): 4,872 to 18,963 s each on 4 vCPUs (AMD EPYC, Intel Xeon).", "r²SCAN+rVV10 relaxation in VASP, 6 runs (97 to 102 atoms): 567 to 8,546 s each on 16 vCPUs (AMD EPYC, Intel Xeon).", "r²SCAN response to a field in VASP, 4 runs (97 to 102 atoms): 1,999 to 4,645 s each on 16 vCPUs (AMD EPYC, Intel Xeon).", "r²SCAN+rVV10 force constants in VASP, 4 runs (97 to 102 atoms): 1,140 to 1,672 s each on 16 vCPUs (AMD EPYC, Intel Xeon).", "r²SCAN+rVV10 elastic constants in VASP, 6 runs (97 to 102 atoms): 1,940 to 6,897 s each on 16 vCPUs (AMD EPYC).", "HSE06 levels in VASP, 4 runs (97 to 102 atoms): 397 to 710 s each on 16 vCPUs (AMD EPYC, Intel Xeon).", "r²SCAN optical spectrum in VASP, 4 runs (97 to 102 atoms): 980 to 1,340 s each on 16 vCPUs (AMD EPYC, Intel Xeon)."]}